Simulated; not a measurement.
{"formula": "NaTlBr2", "space_group": "R-3m", "property": "Bader charges", "method": {"name": "r²SCAN+rVV10, with Bader's analysis of the density", "program": "our DFT code", "known_error": "In our tests on over 100 crystals, our DFT code's and VASP's mean charges of an element differed by 0.01 e in the median, and by about 0.3 e at most, in perchlorates, where our DFT code's match a calculation with all the electrons."}, "notes": ["A Bader charge is not an oxidation state: in a salt it's usually smaller, and in an alloy it also counts how the atoms share the space.", "Our own script averages the atoms' charges, and gives any maximum of the density on a bond between two like atoms of a non-metal or metalloid to those atoms.", "The values leave out spin–orbit coupling.", "The remaining notes are on the crystal's structure and ground state.", "Without spin–orbit coupling, the gap in r²SCAN+rVV10 of a halide of Tl or Pb is typically about 10% too narrow.", "With spin–orbit coupling a gap in r²SCAN+rVV10 is usually too narrow, so it needn't be nearer the real one than the gap without."], "structure": {"cell": {"a": 4.321, "c": 22.625}, "sites": [["Na", "3a", 0, 0, 0], ["Tl", "3b", 0, 0, 0.5], ["Br", "6c", 0, 0, 0.2616]], "relaxed_in": "r²SCAN+rVV10", "starting_structure": "a calculated one from the Alexandria database"}, "values": {"mean_charges_e": {"Na": 0.88, "Tl": 0.66, "Br": -0.77}, "mean_basin_volumes_Å3": {"Na": 9.7, "Tl": 31.9, "Br": 40.1}}, "ground_state": {"method": "r²SCAN+rVV10", "program": "our DFT code", "energy_above_hull_meV_per_atom": 28, "magnetic_order": "none"}, "run_times": {"this_property": ["Our DFT code, r²SCAN+rVV10 single point with Bader charges (4 atoms, 392 k-points): 11 s on 4 vCPUs (Intel Xeon)."]}}